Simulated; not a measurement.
{"formula": "ScZrCoSi2", "space_group": "C2/m", "property": "magnetic moments under pressure", "method": {"name": "r²SCAN, from cells of slightly less and more volume with the shape and atoms relaxed, at 0 K", "program": "dft", "known_error": "In our tests of r²SCAN on three strongly magnetic metals, the net moment's fall with pressure was within 12% of the measured one in two of them, but three times too small in YFe₂, and in 29 crystals whose d ln m/d ln V was 1 or more, another meta-GGA found no magnetic order in half, and typically differed by a factor of two in the rest."}, "notes": ["The remaining notes are on the crystal's structure and ground state.", "r²SCAN can give a metal moments that are too large, or that the real one lacks, and can choose the wrong order."], "caution": "The crystal's structure or ground state is in some doubt; see the notes after the results.", "structure": {"cell": {"a": 9.822, "b": 3.916, "c": 9.417, "beta": 118.63}, "sites": [["Sc", "4i", 0.0005, 0, 0.1722], ["Zr", "4i", 0.1857, 0, 0.6001], ["Co", "4i", 0.2747, 0, 0.1262], ["Si", "4i", 0.3538, 0, 0.931], ["Si", "4i", 0.4888, 0, 0.6257]], "relaxed_in": "r²SCAN", "starting_structure": "a calculated one from the Open Quantum Materials Database"}, "values": {"log_moment_slope_with_log_volume": 4.93, "hydrostatic_bulk_modulus_GPa": 141}, "ground_state": {"method": "r²SCAN", "program": "dft", "energy_above_hull_meV_per_atom": 0, "magnetic_order": "ferromagnetic", "kind_of_order_is_decided_in_this_method": false}, "notes_on_the_results": {"notes": ["With 2% less and more volume (steps of 0.02 in ln V), and the shape and atoms relaxed, in the same magnetic order, the pressure changes by +2.93 and −2.70 GPa, which is a bulk modulus of 141 GPa. Each 1% of volume changes a by 0.30%, b by 0.35% and c by 0.36%, and the angles too.", "The integral of the spin density's size, which is 0.18 μB per atom, changes by −10.18% when squeezed and by +9.54% when stretched, so d ln m/d ln V is 4.93. The net moment changes by −0.049 and +0.047 μB per formula unit.", "The remaining notes are on the crystal's structure and ground state.", "The magnetic order is undecided, since the lowest states are too close to rank with confidence."]}, "run_times": {"this_property": ["r²SCAN relaxation in a fixed cell, 7 runs (10 atoms, 540 k-points, spin-polarised): from 36 s (2 steps) to 62 s (5 steps) on 16 vCPUs (AMD EPYC), summing to 5.7 min."]}}